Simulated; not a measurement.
{"formula": "BiCuS2", "space_group": "Pnma", "property": "lattice thermal conductivity", "of": {"temperature_K": 600}, "method": {"name": "the phonons' Boltzmann equation with three-phonon, four-phonon and isotope scattering, and wave-like tunnelling between branches, on forces from r²SCAN+rVV10", "program": "The DFT code, phono3py 4.13 and FourPhonon 1.3, with our own scripts for the force constants", "known_error": "In our tests near 300 K, some in PBEsol, crystals that were too anharmonic for this method or had imaginary modes came out at 0.3 to 4 times the measured value."}, "notes": ["Wavevectors q are in the reciprocal axes of the conventional cell.", "The vibrations are calculated without spin–orbit coupling, which can shift them with such heavy atoms.", "The remaining notes are on the crystal's structure and ground state.", "r²SCAN+rVV10 puts Cu's and Ag's filled d levels too high, so such a compound's gap is typically 0.6 to 1.1 eV too narrow, and can close.", "With spin–orbit coupling a gap in r²SCAN+rVV10 is usually too narrow, so it needn't be nearer the real one than the gap without."], "caution": "Some of these results are doubtful; see the notes after them.", "values": {"conductivity_W_per_m_K": null}, "structure": {"cell": {"a": 6.18, "b": 3.891, "c": 14.362}, "sites": [["Bi", "4c", 0.2323, 0.25, 0.0623], ["Cu", "4c", 0.2443, 0.25, 0.8285], ["S", "4c", 0.1389, 0.25, 0.4011], ["S", "4c", 0.377, 0.25, 0.6804]], "relaxed_in": "r²SCAN+rVV10", "starting_structure": "a measured one from the Crystallography Open Database"}, "measured": ["The measured thermal conductivity of the lattice is 0.5 W/(m K), at 300 K (quoted by Skoug, thesis, 2011).", "Defects scatter too, so a real sample's value tends to lie below a perfect crystal's."], "ground_state": {"method": "r²SCAN+rVV10", "program": "dft", "energy_above_hull_meV_per_atom": 0, "magnetic_order": "none"}, "notes_on_the_results": {"notes": ["The conductivity isn't settled, since in displacements as large as thermal motion's at 600 K the cubic forces are 31.8% of the harmonic ones, and we trust force constants of the lattice at rest only up to 30%. The fitted force constants give no imaginary phonon.", "Its phonons' widths are on average 8.7% of their frequencies, where we trust this perturbation theory only up to 8%. The solution itself came to 1.37 W/(m K), as a mean over directions. That and the figures below may be far off, and count as no values. In our tests, crystals that were too anharmonic mostly came out at 0.4 to 0.9 times their measured conductivities, but CuI at 4 times. The force constants were fitted to the forces in 86 randomly displaced supercells, with Born charges found by perturbation theory with r²SCAN.", "By direction, the solution came to 1.32 W/(m K) along a, 1.91 along b and 0.87 along c.", "The heat capacity is 1.89 MJ/(m³ K). In displacements as large as classical thermal motion's, the cubic forces are 32% of the harmonic ones. The strongest bonds set that figure, which says little of a loosely held atom. Over all the modes, most of which carry little heat, the phonons' widths are on average 8.7% of their frequencies. Four-phonon collisions make 26% of the scattering of those that carry the heat.", "Half of the heat is carried by phonons below 29 cm⁻¹, and nine tenths below 59, in a spectrum that reaches 327. Half is carried by free paths of over 31 nm, in modes that hold 0.52% of the heat capacity. Half is carried by phonons that are faster than 1.6 km/s, and half by those that live longer than 16 ps. These medians follow whichever modes still carry the heat, so more scattering can raise them. Those figures are of the mean over directions. In the worst one, half of the heat is carried by modes that hold 0.17% of the heat capacity, and the carriers' velocities have a median component that way of 1.2 km/s, and their lifetimes a median of 21 ps. In the best, those are 0.61%, 1.3 km/s and 13 ps.", "By frequency, 28% of the heat is carried below 20 cm⁻¹, and from there, in steps of 10 cm⁻¹, the shares are 23, 20, 14, 5, 3, 2 and 1%, with 5% above 90. By branch, counted from the lowest at each wavevector, the first 6 carry 25, 27, 13, 7, 7 and 3%, and the other 42 together 17%.", "These are the 8 modes with the largest shares of the heat on this mesh of 405 wavevectors, each with its number of equivalent wavevectors, its frequency, speed and lifetime, and their joint share: branch 1 at q = (0, 1/15, 0), ×2, 12 cm⁻¹, 2.0 km/s, 120 ps, 3.5%; branch 2 at q = (1/9, 1/15, 0), ×4, 19 cm⁻¹, 2.1 km/s, 54 ps, 3.5%; branch 3 at q = (0, 1/15, 0), ×2, 23 cm⁻¹, 3.8 km/s, 32 ps, 3.4%; branch 2 at q = (1/9, 0, 0), ×2, 11 cm⁻¹, 1.8 km/s, 110 ps, 2.8%; branch 3 at q = (1/9, 0, 0), ×2, 24 cm⁻¹, 3.8 km/s, 22 ps, 2.6%; branch 2 at q = (1/9, 0, 1/3), ×4, 19 cm⁻¹, 1.9 km/s, 43 ps, 2.6%; branch 2 at q = (1/9, 1/15, 1/3), ×8, 23 cm⁻¹, 1.8 km/s, 26 ps, 2.5%; branch 1 at q = (1/9, 1/15, 1/3), ×8, 20 cm⁻¹, 1.6 km/s, 31 ps, 2.4%. The modes nearest Γ also stand for the longer waves that the mesh misses, so their shares, and those of the lowest frequencies, depend on the mesh. The four-phonon rates are sampled at random, so the lifetime and share of a mode that is scattered mostly that way can be far off.", "It would be 35% higher without four-phonon scattering, the same with one isotope of each element, and 1% lower by relaxation times, which treat every collision as resisting the flow. Tunnelling between modes gives 11% of it, or 0.15 W/(m K), which is left out of the shares of the heat above. Our own correction for the longest sound waves, which phono3py's mesh samples poorly, gives 14% of the conductivity. In grains of 100 nm, whose walls scatter every phonon, it is 0.99 W/(m K), or 72% as much. Of the heat in those grains, tunnelling aside, half is carried below 35 cm⁻¹ and nine tenths below 70, and the lowest three branches carry 56%. With the bulk crystal's tunnelling, the conductivity within such a grain is 0.93 W/(m K) along a, 1.41 along b and 0.64 along c. Tunnelling isn't calculated again for the mean values without four-phonon scattering, with one isotope of each element and in grains, but is held at 0.15 W/(m K).", "By the fitted force constants, the lowest optical mode at Γ is 26 cm⁻¹, moving the atoms mostly along b, with 87% of its kinetic energy on Bi; and the lowest mode of the waves that double the cell, at q = (0, 0, 1/2), is 20 cm⁻¹, moving the atoms mostly along b, with 76% of its kinetic energy on Bi, 13% on S and 10% on Cu. Under 40 cm⁻¹ the fit can be off by tens of cm⁻¹, and can hide a weak instability.", "At 600 K its phonons are strongly damped. Heat then also shifts their frequencies, which is left out, and can change the value by a third or more.", "A separate calculation of its harmonic spectrum, by frozen waves, found no imaginary mode at its own wavevectors."]}, "run_times": {"this_property": ["Drawing of randomly displaced supercells: 2 s on 4 vCPUs (AMD EPYC).", "r²SCAN+rVV10 single point, 90 runs: from 10 s (48 atoms, 5 k-points) to 53 s (80 atoms, 16 k-points) on 16 vCPUs, summing to 36 min.", "r²SCAN DFPT permittivity and Born charges with their ground state (16 atoms, 80 k-points, 288-point k-mesh for the density and further k-points of its own for the field's response): 3.4 min on 16 vCPUs (AMD EPYC).", "phono3py and FourPhonon, phonon Boltzmann transport with three-phonon scattering and randomly sampled four-phonon processes, after a fit of force constants to given forces (16 atoms, 405 three-phonon q-points): 2.7 min on 16 vCPUs (AMD EPYC).", "Together these used 11 vCPU-hours."]}}